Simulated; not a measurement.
{"formula": "LiCd2(SeO3)2(OH)", "space_group": "P2_1/c", "property": "orbital make-up of the electronic states", "method": {"name": "r²SCAN, with Löwdin's projections of the states", "program": "our DFT code", "known_error": "In our tests on 61 crystals, our DFT code and VASP agreed within 0.05 eV on a centre and 1 point on a share nine times in ten, but another choice of orbitals often changes a share by 10 to 60% of itself, and typically moves a centre by 0.1 eV, or by 0.3 for an early metal's d and 0.7 for a metal's p."}, "notes": ["Our DFT code projects the states on free atoms' orbitals, made orthogonal by Löwdin's method, and our own script averages over energy, so counts and shares are approximate.", "A shell's centre is the mean energy of the middle 80% of its filled states, over all its element's atoms, and its marks are the means around their 10% and 90% points. Its count includes its share of the bonds, so a formally empty shell has one too.", "What a shell has below the lowest energy that is counted, as in the 2s bands of N, O and F, is left out, so its count can be short.", "In our tests against measurement (in arXiv:1505.05245 and arXiv:2007.11150), r²SCAN put the d states of Zn and Cd 1.6 to 3.2 eV too high.", "Energies are from the valence-band top, and states are counted down to −12 eV, or −17 for Cd 4d. A shell may have gaps between its marks, so its centre is a mean and needn't be a level. Weight in a distant band can pull a mark far out, and the centre too.", "The shares of the highest filled and the lowest empty state are means over any states that are degenerate with them. Those within 0.3 eV can differ, since a flatter band nearby can outweigh that state.", "These states are calculated without spin–orbit coupling, which would split Se 4p.", "The remaining notes are on the crystal's structure and ground state.", "The gap in r²SCAN is typically 20 to 30% too narrow, by our tests."], "caution": "Some of these results are doubtful; see the notes after them.", "values": {"filled_shells": {"Cd 4d": {"electrons_per_atom": 9.9, "centre_eV": -6.12, "lower_mark_eV": -6.7, "upper_mark_eV": -4.3}, "H 1s": {"electrons_per_atom": 0.3, "centre_eV": -5.15, "lower_mark_eV": -6.8, "upper_mark_eV": -2.8}, "Se 4p": {"electrons_per_atom": 2.1, "centre_eV": -4.63, "lower_mark_eV": -6.9, "upper_mark_eV": -1.2}, "O 2p": {"electrons_per_atom": 5.0, "centre_eV": -2.49, "lower_mark_eV": -6.0, "upper_mark_eV": -0.5}}, "shares_within_0.3_eV_of_the_valence_band_top_percent": {"O 2p": 78, "Se 4p": 8, "Cd 4d": 4, "the rest": 10}, "shares_within_0.3_eV_of_the_conduction_band_bottom_percent": {"O 2p": 19, "Se 4p": 18, "H 1s": 3, "the rest": 60}, "shares_of_the_highest_filled_state_percent": {"O 2p": 78, "Se 4p": 7, "Cd 4d": 4, "the rest": 11}, "shares_of_the_lowest_empty_state_percent": {"O 2p": 17, "Se 4p": 14, "H 1s": 3, "the rest": 65}}, "structure": {"cell": {"a": 5.81, "b": 10.278, "c": 11.509, "beta": 90.32}, "sites": [["Li", "4e", 0.127, 0.1895, 0.1393], ["Cd", "4e", 0.1214, 0.6018, 0.1039], ["Cd", "4e", 0.3519, 0.6187, 0.7936], ["H", "4e", 0.3282, 0.0867, 0.4508], ["Se", "4e", 0.12, 0.0893, 0.8452], ["Se", "4e", 0.3984, 0.6661, 0.4972], ["O", "4e", 0.0182, 0.2243, 0.7762], ["O", "4e", 0.1211, 0.0034, 0.168], ["O", "4e", 0.1374, 0.7311, 0.4612], ["O", "4e", 0.2252, 0.0137, 0.4386], ["O", "4e", 0.2941, 0.0176, 0.7435], ["O", "4e", 0.4275, 0.2509, 0.0937], ["O", "4e", 0.4425, 0.747, 0.6252]], "relaxed_in": "r²SCAN", "starting_structure": "a measured one from the Crystallography Open Database"}, "ground_state": {"method": "r²SCAN", "program": "our DFT code", "energy_above_hull_meV_per_atom": 0, "magnetic_order": "none"}, "notes_on_the_results": {"notes": ["The rest of the states lies in shells that aren't named, such as most elements' outer s, or in no orbital, as between the atoms. At the conduction-band bottom it is so large that the named shells are a poor description. Most metals' empty p shells aren't projected on, so their neighbours' counts and shares take in part of that weight."]}, "run_times": {"this_property": ["Our DFT code, r²SCAN single point with density of states (52 atoms, 45 k-points, 300-point k-mesh for the density of states): 3.3 min on 16 vCPUs (AMD EPYC)."]}}